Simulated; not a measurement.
{"formula": "BiCoSeO6", "space_group": "P-31c", "property": "lattice thermal conductivity", "of": {"temperature_K": 600}, "method": {"name": "the phonons' Boltzmann equation with three-phonon, four-phonon and isotope scattering, and wave-like tunnelling between branches, on forces from r²SCAN+U", "program": "The DFT code, phono3py 4.13 and FourPhonon 1.3, with our own scripts for the force constants", "known_error": "In our test of r²SCAN near 300 K on 44 crystals that are bonded in three dimensions, it lay typically 13% above single crystals' measured values and 50% above polycrystals', and one in ten was off by a factor of 2."}, "notes": ["The crystal is taken as perfectly ordered, and any mixing of its elements on one kind of site, as in a solid solution, would usually lower the conductivity, and greatly if their masses differ widely.", "The conductivity is a mean over directions, for the perfect lattice as it is at 0 K, whether or not that survives to this temperature.", "The force constants were fitted to the forces in 78 randomly displaced supercells, with Born charges found by perturbation theory with r²SCAN+U.", "The strongest bonds set the cubic forces' share, which says little of a loosely held atom.", "The carriers' medians are weighted by the heat that each mode carries, and that of the free path needn't be the product of the other two. These medians follow whichever modes still carry the heat, so more scattering can raise them.", "Branches are counted from the lowest at each wavevector.", "The phonons' mesh has 405 wavevectors, and a listed mode's share of the heat is that of all its equivalent wavevectors together. The modes nearest Γ also stand for the longer waves that the mesh misses, so their shares, and those of the lowest frequencies, depend on the mesh.", "Tunnelling between branches is in the conductivity, and is left out of the shares of the heat and of the medians.", "Wavevectors q are in the reciprocal axes of the conventional cell.", "The vibrations are calculated without spin–orbit coupling, which can shift them with such heavy atoms.", "The remaining notes are on the crystal's structure and ground state.", "In a compound of low-spin Fe, Co or Ni without moments, the gap in r²SCAN+U can be too wide as well as too narrow.", "With spin–orbit coupling a gap in r²SCAN+U is usually too narrow, so it needn't be nearer the real one than the gap without."], "values": {"conductivity_W_per_m_K": 3.9, "conductivity_by_axis_W_per_m_K": {"a": 4.4, "b": 4.4, "c": 3.0}, "isotopically_pure_conductivity_W_per_m_K": 4.0, "conductivity_in_100_nm_grains_W_per_m_K": 3.5, "conductivity_by_axis_within_one_100_nm_grain_W_per_m_K": {"a": 3.9, "b": 3.9, "c": 2.5}, "frequency_below_which_heat_is_carried_in_100_nm_grains_cm-1": {"50%": 128, "90%": 378}, "percent_of_heat_by_the_lowest_three_branches_in_100_nm_grains": 34, "lattice_thermal_diffusivity_mm2_per_s": 1.2, "isochoric_heat_capacity_MJ_per_m3_K": 3.26, "heat_carriers": {"median_free_path_nm": 4.3, "median_speed_km_per_s": 2.4, "median_lifetime_ps": 3.0, "percent_of_heat_capacity_that_carries_half_the_heat": 5.2}, "frequency_below_which_heat_is_carried_cm-1": {"50%": 105, "90%": 369}, "percent_of_heat_by_frequency_cm-1": {"0 to 100": 49, "100 to 200": 19, "200 to 300": 13, "300 to 400": 12, "400 to 500": 1, "500 to 600": 3, "over 600": 3}, "percent_of_heat_by_branch": {"1": 15, "2": 15, "3": 12, "4": 1, "5": 5, "6": 2, "7 to 54": 50}, "modes_that_carry_the_most_heat": [{"branch": 1, "at": "q = (1/9, 0, 1/5)", "equivalent_wavevectors": 12, "frequency_cm-1": 35, "speed_km_per_s": 2.9, "lifetime_ps": 21, "percent_of_heat": 4.9}, {"branch": 3, "at": "q = (1/9, 0, 0)", "equivalent_wavevectors": 6, "frequency_cm-1": 56, "speed_km_per_s": 5.8, "lifetime_ps": 8.2, "percent_of_heat": 4.8}, {"branch": 2, "at": "q = (1/9, 0, 1/5)", "equivalent_wavevectors": 12, "frequency_cm-1": 36, "speed_km_per_s": 3.3, "lifetime_ps": 15, "percent_of_heat": 4.6}, {"branch": 3, "at": "q = (1/9, 0, 1/5)", "equivalent_wavevectors": 12, "frequency_cm-1": 65, "speed_km_per_s": 5.0, "lifetime_ps": 4.3, "percent_of_heat": 3.0}, {"branch": 2, "at": "q = (1/9, 0, 0)", "equivalent_wavevectors": 6, "frequency_cm-1": 34, "speed_km_per_s": 3.5, "lifetime_ps": 12, "percent_of_heat": 2.5}, {"branch": 3, "at": "q = (0, 0, 1/5)", "equivalent_wavevectors": 2, "frequency_cm-1": 37, "speed_km_per_s": 5.4, "lifetime_ps": 18, "percent_of_heat": 2.3}, {"branch": 1, "at": "q = (1/9, 0, 0)", "equivalent_wavevectors": 6, "frequency_cm-1": 24, "speed_km_per_s": 2.4, "lifetime_ps": 19, "percent_of_heat": 1.9}, {"branch": 1, "at": "q = (1/9, 0, 2/5)", "equivalent_wavevectors": 12, "frequency_cm-1": 45, "speed_km_per_s": 2.4, "lifetime_ps": 11, "percent_of_heat": 1.5}], "heat_capacity_weighted_anharmonic_linewidth_percent_of_frequency": 2.2, "cubic_forces_at_classical_thermal_displacements_percent_of_harmonic": 17, "four_phonon_percent_of_heat_carrying_phonons_scattering": 14, "tunnelling_percent_of_conductivity": 15}, "structure": {"cell": {"a": 4.902, "c": 10.017}, "sites": [["Bi", "2b", 0, 0, 0], ["Co", "2c", "1/3", "2/3", 0.25], ["Se", "2d", "2/3", "1/3", 0.25], ["O", "12i", 0.0131, 0.3821, 0.6477]], "relaxed_in": "r²SCAN+U (U = 2.3 eV on Co)", "starting_structure": "a guess, made by putting other elements into another crystal's structure, and relaxing or resizing it with learned potentials"}, "ground_state": {"method": "r²SCAN+U", "program": "dft", "energy_above_hull_meV_per_atom": 38, "magnetic_order": "none"}, "notes_on_the_results": {"notes": ["The conductivity would be 17% higher without four-phonon scattering, and unchanged in the relaxation-time approximation.", "Our own correction for the longest sound waves, which phono3py's mesh samples poorly, gives 8% of the conductivity.", "The grains' walls are taken to scatter every phonon. The conductivity in grains includes 0.59 W/(m K) of tunnelling, which was calculated again with the walls' scattering added to the modes' widths. The values by axis within one grain include tunnelling.", "Tunnelling isn't calculated again for the mean values without four-phonon scattering and with one isotope of each element, but is held at 0.59 W/(m K).", "By the fitted force constants, the lowest optical mode at Γ is 76 cm⁻¹, moving the atoms mostly perpendicular to c, with 99% of its kinetic energy on Bi; and the lowest mode of the waves that double the cell, at M, is 52 cm⁻¹, moving the atoms mostly perpendicular to c, with 70% of its kinetic energy on Bi, 13% on O and 11% on Se. A mode can be low because its atoms are heavy, so these shares needn't show which atom is held most loosely.", "A separate calculation of its harmonic spectrum, by frozen waves, found no imaginary mode at its own wavevectors."]}, "run_times": {"this_property": ["Drawing of randomly displaced supercells: 1 s on 4 vCPUs (AMD EPYC).", "r²SCAN+U single point, 66 runs: from 9 s (72 atoms, 2×2×2 k-mesh) to 31 s (90 atoms, 6 k-points) on 16 vCPUs (AMD EPYC), summing to 17 min.", "r²SCAN+U single point, 16 runs (54 atoms): from 25 s (6 k-points) to 37 s (2×2×2 k-mesh) on 4 vCPUs (AMD EPYC), summing to 8.1 min.", "r²SCAN+U DFPT permittivity and Born charges with their ground state (18 atoms, 75 k-points, further k-points of its own for the field's response): 21 s on 16 vCPUs (AMD EPYC).", "phono3py and FourPhonon, phonon Boltzmann transport with three-phonon scattering and randomly sampled four-phonon processes, after a fit of force constants to given forces (18 atoms, 405 three-phonon q-points): 3.0 min on 16 vCPUs (AMD EPYC).", "Together these used 6.1 vCPU-hours."]}}